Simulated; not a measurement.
{"defect": "interstitial O", "place": "9.7 Å from the electrode's outer plane at interface 1, in the monoclinic HfO₂", "stack": "monoclinic HfO₂(010) between W(110) electrodes with 5.6 more O per nm²", "series": ["Interstitial O, in a stack of monoclinic HfO₂(010) between W(110) electrodes with 5.6 more O per nm², by its depth", "Interstitials in the middle of the oxide, in a stack of monoclinic HfO₂(010) between W(110) electrodes with 5.6 more O per nm², by the element", "Interstitial O in the middle of the oxide, for monoclinic HfO₂ between electrodes, by the electrode"], "model": "The clean cell has 255 atoms and an area of 107 Å², with sides of 10.6 and 10.2 Å. It repeats the electrode and the oxide with no vacuum, so it's a shorted capacitor with two interfaces, whose outer planes of metal are 21.5 Å apart. The electrode is 5 atomic planes of bcc W(110). It's strained by +1.9% and −1.6% in the plane, to fit the oxide, which has r²SCAN's lattice. The oxide has 6 O atoms beyond its formula for each interface. From interface 1 to 2, its planes of 8 cations have 14, 16, 16, 16, 16, 16, 16 and 14 O atoms before, between and after them. The learned potential PET-MAD annealed its faces from 2200 K, with springs that kept the electrode whole and the layers from mixing. r²SCAN took the lowest of 3 such stacks, tried 28 local disturbances on it (none of the last round lowered it by over 0.06 eV), and relaxed its atoms and period. It is one model, and a real interface has many structures.", "method": "Plane-wave PAW DFT, with waves that fade out about a cutoff of 510 eV and end at 561, a shifted 2×2×1 k-mesh and 0.2 eV of Gaussian smearing, extrapolated to none. The meta-GGA r²SCAN and the screened hybrid HSE06 each relaxed all the atoms, and the meta-GGA LAK is a single point on r²SCAN's structures. Each functional's last run had a search for lower electronic states, and a free spin unless a note says otherwise. A hybrid gives the oxide the widest gap of these, and is the least suited to the metal. The learned potential PET-MAD relaxed 28 starts at this site. r²SCAN relaxed 3 of the resulting forms, and then the lowest with its ions moved as for a higher and a lower charge. HSE06 began from r²SCAN's lowest, from any near rival of another charge, and with those moves if a level lay near the Fermi level. Before r²SCAN's lowest form was chosen, another learned potential relaxed 64 distortions of the best so far, and r²SCAN relaxed 2 of the new forms that it gave. The lattice is the clean stack's. Every formation energy includes r²SCAN's step to a 4×4×1 mesh, which is +0.02 eV. The oxide's band edges are its bulk's in the same functional, lined up by the potential at its inner atoms. The cell is neutral, so any charge on the defect comes from the electrodes, whose Fermi level sets it. Every value is for this cell's 9.4 × 10¹³ defects per cm², with no correction to a lone defect. Inside the oxide that density favours smaller charges, lowers a positive defect's levels and raises a negative one's. No value has vibrations or temperature.", "known_errors": "Against 10 measured barriers for electrons, in stacks with stoichiometric interfaces, HSE06 was 1.34 eV off on average (42% of their size), mostly too low. That failed our check, as it did no better between like cases than predicting no change. Against 8 measured barriers for electrons, in stacks with oxidised interfaces, HSE06 was 0.80 eV off on average (25% of their size), mostly too low. That failed our check, as it did no better between like cases than predicting no change. A defect's shift of the barrier had the measured sign in 9 of 9 cases in HSE06, as a median over sites, though 7 of those medians were under 0.1 eV. No formation energy or size of a shift was checked. Where this model's barriers differ from a real gate's, a defect inside the oxide can take another charge there, and its energy differs by about its charge times that. In r²SCAN, doubling the cell's area (at one k-point) lowered the formation energies of charged defects inside the oxide by 0.07 to 0.21 eV in HfO₂ (four cases, averaging 3.5% of their mean size) and by 0.4 to 0.5 eV in SiO₂ (three, 23%). It moved two in amorphous Al₂O₃ by −0.1 and +0.7 eV, the second of which had rebuilt the small cell's glass, and two at an interface by up to 0.06 eV. A harder search, from other random starts, agreed within 0.02 eV in 22 of 23 sampled cases, and lowered one O vacancy in a glass by 1.4 eV (23%). Both used only PET-MAD. Further starts from another learned potential lowered 5 of 50 cases by over 0.1 eV, by a median of 0.4 eV (19%) and up to 4.8, and the method says whether this case had those. No search annealed, so a lower form can still be missed, above all in a glass.", "notes": ["In HSE06 and r²SCAN the bonding also changed over 5 Å from the defect (W1–O238), which is particular to this model, and the bands' shifts include that dipole.", "By a continuum model that is good to about a factor of two, with a charge of −2 its periodic copies raise the formation energy by roughly 0.3 eV, against a lone defect's between the same electrodes.", "Only places within 3 to 4 Å of one void were tried."], "conventions": "A formation energy exchanges atoms with O₂ molecules. Edges and peaks count from the Fermi level, and the near atoms' places from the defect, with z rising through the oxide from interface 1 to 2. The barrier runs from the Fermi level to the oxide's conduction edge, and HSE06's is for its own relaxed stack. The bands' shift fades towards a far electrode because the two are shorted. A peak is one in the density of Kohn–Sham states on the oxide's atoms near the defect, between −5 and +2.8 eV, and isn't a charge transition level. An orbital of both spins that lay wholly on those atoms would count as two states. The defect's charge state counts from the clean site, and is inferred from the count of electrons, the spin and the electrode's gain of Bader electrons, where those agree. Other charge states are given if they were found within 0.7 eV in r²SCAN, or 0.35 in HSE06. The electrode's gain is a tenth to four fifths of the charge, since the oxide's polarisation offsets part of it, and its outer layer can take part.", "formation_energy_eV": {"HSE06": -1.05, "LAK": -1.36, "r²SCAN": -1.47}, "inferred_charge_state": {"HSE06": "−2", "LAK": "−2", "r²SCAN": "−2"}, "electron_barrier_of_the_clean_interface_eV": {"HSE06": 1.43, "LAK": 1.19, "r²SCAN": 1.08}, "agreement_of_the_functionals": {"formation_energy": "the same sign in all, with a spread of 0.42 eV, or 32% of its mean size"}, "relaxed_structure": {"HSE06": {"bonds_angstrom": {"O256": {"Hf157": 2.07, "Hf133": 2.1, "Hf136": 2.13, "Hf160": 2.74}}, "new_bonds_between_host_atoms_angstrom": {"W1–O238": 2.35, "Hf137–O141": 2.15}, "broken_bonds_angstrom": {"Hf136–O141": 3.27}, "largest_move_of_a_host_atom_angstrom": {"within 5 Å": 1.47, "beyond": 0.34}, "near_atoms_angstrom": {"O256": [0.0, 0.0, 0.0], "Hf157": [-1.56, 1.13, 0.77], "Hf133": [-0.76, -1.2, -1.54], "Hf136": [1.2, 1.27, -1.2], "O141": [-1.96, 0.44, -1.21], "O152": [2.37, 0.16, 0.03], "O148": [0.73, -2.46, -0.18], "O128": [1.01, -0.39, -2.37], "O165": [-1.63, -0.5, 2.01], "O150": [-0.08, 2.62, -0.25], "Hf160": [1.98, -1.44, 1.22], "O176": [1.09, -0.47, 2.74], "O145": [-1.95, -2.36, -0.2], "O168": [-0.23, 2.15, 2.27], "O120": [-0.23, 2.12, -2.87], "O153": [-3.57, 0.32, 0.56], "O146": [2.6, 2.65, -0.24]}}, "r²SCAN": {"bonds_angstrom": {"O256": {"Hf157": 2.07, "Hf133": 2.1, "Hf136": 2.14, "Hf160": 2.71}}, "new_bonds_between_host_atoms_angstrom": {"W1–O238": 2.44, "Hf137–O141": 2.16}, "broken_bonds_angstrom": {"Hf136–O141": 3.26}, "largest_move_of_a_host_atom_angstrom": {"within 5 Å": 1.45, "beyond": 0.27}}}, "other_minima_without_the_electronic_search": {"r²SCAN": [{"eV_higher": 0.09, "bonded_to": "three Hf"}, {"eV_higher": 0.21, "bonded_to": "three Hf"}, {"eV_higher": 0.29, "bonded_to": "three Hf"}, {"eV_higher": 3.21, "bonded_to": "three Hf and one O"}]}, "electrons": {"HSE06": {"oxide_edges_nearest_the_defect_in_the_clean_stack_eV": {"valence": -4.04, "conduction": 1.64}, "those_edges_as_the_layer_of_defects_shifts_them_eV": {"valence": -3.39, "conduction": 2.29}, "peaks_that_it_adds_in_that_gap": [{"eV": -3.03, "state": "filled", "states_on_the_near_atoms": 3.1, "mostly_on": ["O141", "O256", "O153"]}], "bader_electrons_gained_by_the_electrode": -0.83, "bader_charges": {"O256": -1.34, "Hf157": 2.75, "Hf133": 2.76, "Hf136": 2.75, "Hf160": 2.79}, "their_changes_from_the_clean_stack": {"Hf157": -0.02, "Hf133": -0.01, "Hf136": -0.02, "Hf160": 0.02}, "spin_on_the_near_atoms_muB": 0.0, "shift_of_the_oxide's_bands_eV_by_distance_from_that_interface": {"4 Å": 0.33, "7 Å": 0.62, "11 Å": 0.63, "15 Å": 0.4, "18 Å": 0.17}}, "LAK": {"oxide_edges_nearest_the_defect_in_the_clean_stack_eV": {"valence": -3.41, "conduction": 1.39}, "those_edges_as_the_layer_of_defects_shifts_them_eV": {"valence": -2.77, "conduction": 2.04}, "peaks_that_it_adds_in_that_gap": [{"eV": -2.39, "state": "filled", "states_on_the_near_atoms": 3.1, "mostly_on": ["O141", "O256", "O153"]}], "bader_electrons_gained_by_the_electrode": -0.88, "bader_charges": {"O256": -1.34, "Hf157": 2.76, "Hf133": 2.76, "Hf136": 2.76, "Hf160": 2.79}, "their_changes_from_the_clean_stack": {"Hf157": -0.02, "Hf133": -0.02, "Hf136": -0.02, "Hf160": 0.01}, "spin_on_the_near_atoms_muB": 0.0, "shift_of_the_oxide's_bands_eV_by_distance_from_that_interface": {"4 Å": 0.33, "7 Å": 0.61, "11 Å": 0.63, "15 Å": 0.4, "18 Å": 0.18}}, "r²SCAN": {"oxide_edges_nearest_the_defect_in_the_clean_stack_eV": {"valence": -3.31, "conduction": 1.27}, "those_edges_as_the_layer_of_defects_shifts_them_eV": {"valence": -2.69, "conduction": 1.9}, "peaks_that_it_adds_in_that_gap": [{"eV": -2.32, "state": "filled", "states_on_the_near_atoms": 3.1, "mostly_on": ["O141", "O256", "O153", "O152"]}], "bader_electrons_gained_by_the_electrode": -0.82, "bader_charges": {"O256": -1.32, "Hf157": 2.71, "Hf133": 2.71, "Hf136": 2.71, "Hf160": 2.74}, "their_changes_from_the_clean_stack": {"Hf157": -0.02, "Hf133": -0.01, "Hf136": -0.02, "Hf160": 0.02}, "spin_on_the_near_atoms_muB": 0.0, "shift_of_the_oxide's_bands_eV_by_distance_from_that_interface": {"4 Å": 0.32, "7 Å": 0.59, "11 Å": 0.61, "15 Å": 0.39, "18 Å": 0.18}}}, "run_times": ["search of the defect's forms with the learned potential PET-MAD (256 atoms): 233 s on 16 vCPUs (AMD EPYC).", "relaxation with r²SCAN, 2 runs (255 atoms): 265 to 1,359 s each on 16 vCPUs (AMD EPYC, Intel Xeon 6975P-C).", "single point with r²SCAN, 4 runs (255 to 256 atoms): 250 to 1,008 s each on 32 vCPUs (AMD EPYC).", "relaxation with r²SCAN, 7 runs (256 atoms): 441 to 1,105 s each on 32 vCPUs (AMD EPYC, Intel Xeon).", "relaxations with a learned potential, and not DFT (256 atoms): 11 s on one shared H100.", "single point with HSE06, 2 runs (255 atoms): 220 s each on one H200.", "relaxation with HSE06 (255 atoms): 44 s on one H200.", "relaxation with HSE06, 2 runs (255 to 256 atoms): 68 to 85 s each on one H100.", "single point with HSE06 (256 atoms): 272 s on one H100.", "single point with LAK, 2 runs (255 to 256 atoms): 1,233 to 1,408 s each on 32 vCPUs (AMD EPYC)."]}